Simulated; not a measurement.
{"formula": "Y4RuGa12", "space_group": "Im-3m", "property": "relaxed structure and formation energy", "method": {"name": "r²SCAN", "program": "dft", "known_error": "On alloys and other crystals with few anions or none in our tests, it missed measured formation enthalpies by 0.05 eV per atom and volumes by 1.5% on average. Its competing phases and elements may have used any of our builds. Put on one zero, their energies agreed within 0.13 meV per atom in nine of ten, but about one magnetic run in fifty ended in another state."}, "notes": ["A learned potential took the relaxation's first steps, and DFT finished it. No distortion of lower symmetry was looked for, except any that an order of spins or orbitals brings, so the crystal may be unstable against one.", "The hull is built from a list of measured and predicted phases of these elements, in the same method. Most of those were relaxed by a learned potential and then loosely by DFT, which in a few left the potential's cell as it was.", "In our tests the cohesive energies of 22 transition metals missed by 0.4 eV per atom on average, and a compound carries its elements' errors in proportion.", "The states at the Fermi level are averaged over about 0.1 eV.", "A label such as Ga1 counts that element's sites, in the structure's order.", "The formation energy is relative to hcp Y (ferromagnetic in r²SCAN, unlike the real metal; the moments lower that metal by about 40 meV per Y atom), hcp Ru and α-Ga.", "Our list of phases has no other structure of this formula, so none was compared."], "structure": {"cell": {"a": 8.568}, "sites": [["Y", "8c", 0.25, 0.25, 0.25], ["Ru", "2a", 0, 0, 0], ["Ga", "12d", 0.25, 0, 0.5], ["Ga", "12e", 0.291, 0, 0]], "relaxed_in": "r²SCAN", "before_relaxation": {"source": "a calculated one from the Alexandria database", "space_group": "Im-3m", "cell": {"a": 8.633}, "sites": [["Y", "8c", 0.25, 0.25, 0.25], ["Ru", "2a", 0, 0, 0], ["Ga", "12d", 0.25, 0, 0.5], ["Ga", "12e", 0.2902, 0, 0]]}}, "values": {"formation_energy_eV_per_atom": -0.613, "energy_above_hull_meV_per_atom": 30, "cohesive_energy_eV_per_atom": 3.96, "band_gap_eV": 0.0, "states_at_fermi_level_per_eV_per_atom": 0.43, "unenhanced_sommerfeld_coefficient_mJ_per_K2_per_mol_of_atoms": 1.02, "density_g_per_cm3": 6.83, "volume_Å3_per_atom": 18.5, "magnetic_order": "none", "dimensions_of_bonding": 3, "is_polar": false, "nearest_neighbours_Å": {"Ru–Ga": 2.49, "Ga–Ga": 2.79, "Y–Ga": 3.03}, "neighbours": {"Y": "12 Ga (6 at 3.03 and 6 at 3.05 Å) [cuboctahedron]", "Ru": "6 Ga at 2.49 Å [octahedron]", "Ga1": "8 Ga (4 at 2.79 and 4 at 3.03 Å) and 4 Y at 3.03 Å [cuboctahedron]", "Ga2": "1 Ru at 2.49 Å, 4 Ga at 2.79 Å and 4 Y at 3.05 Å"}, "shortest_distances_of_other_pairs_Å": {"Y–Ru": 3.71}, "lowest_mixture_of_other_formulas": [{"formula": "Y2Ga5", "space_group": "C2/m", "share_of_atoms": 0.412, "formation_energy_eV_per_atom": -0.669, "structure_is_by_analogy": true}, {"formula": "YGa2", "space_group": "P6/mmm", "share_of_atoms": 0.353, "formation_energy_eV_per_atom": -0.773, "structure_is_from": "the Materials Project"}, {"formula": "RuGa3", "space_group": "P4_2/mnm", "share_of_atoms": 0.235, "formation_energy_eV_per_atom": -0.398, "structure_is_from": "the Materials Project"}], "energy_above_that_mixture_meV_per_atom": 30}, "notes_on_the_results": {"notes": ["The relaxed crystal is itself among the listed phases, one from Alexandria.", "No lower state came from starting with parallel or opposed spins."]}, "run_times": {"relaxation_and_ground_state": ["The learned potential PET-MAD, first guess at the structure, which DFT may not use (17 atoms): 14 s on 4 vCPUs (Intel Xeon).", "r²SCAN single point, 7 runs (17 atoms): from 7 s (108 k-points, light settings) to 18 s (5×5×5 k-mesh, spin-polarised, light settings) on 4 vCPUs (AMD EPYC), summing to 83 s.", "r²SCAN single point, 2 runs (34 atoms, spin-polarised, light settings): 17 s (54 k-points) and 30 s (64 k-points) on 16 vCPUs (AMD EPYC).", "r²SCAN relaxation (17 atoms, 5×5×5 k-mesh, 4 steps): 8 s on 16 vCPUs (AMD EPYC).", "r²SCAN single point with band energies (17 atoms, 6×6×6 k-mesh, bands at 47 k-points): 13 s on 16 vCPUs (AMD EPYC).", "Together these used 25 vCPU-minutes."]}}